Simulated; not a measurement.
{"formula": "LaRh6Ge4", "space_group": "P-6m2", "property": "electric field gradients and quadrupole couplings", "method": {"name": "r²SCAN", "program": "dft", "known_error": "In our tests on 74 crystals, 83 quadrupole couplings of various elements lay typically 10% from the measured ones, and within 25% four times in five, though small ones can be far off."}, "notes": ["The gradients are for atoms at rest. Vzz is the tensor's principal value of largest size. A coupling is the size of eQVzz/h, for the isotope's tabulated quadrupole moment Q (Stone, IAEA, INDC(NDS)-0833, 2021). A site's number counts its element's sites in the structure's order."], "caution": "Some of these results are doubtful; see the notes after them.", "values": {"sites": {"La": {"Vzz_1e21_V_per_m2": -5.19, "asymmetry": 0.0, "Vzz_axis": "along c", "isotope": "139La", "quadrupole_coupling_size_MHz": 25.9, "highest_NQR_line_MHz": 5.54}, "Rh1": {"Vzz_1e21_V_per_m2": 3.85, "asymmetry": 0.88}, "Rh2": {"Vzz_1e21_V_per_m2": -5.08, "asymmetry": 0.36}, "Ge1": {"Vzz_1e21_V_per_m2": 1.86, "asymmetry": 0.0, "isotope": "73Ge", "quadrupole_coupling_size_MHz": 8.83, "highest_NQR_line_MHz": 1.47}, "Ge2": {"Vzz_1e21_V_per_m2": 7.85, "asymmetry": 0.3, "isotope": "73Ge", "quadrupole_coupling_size_MHz": 37.2, "highest_NQR_line_MHz": 6.16}}}, "structure": {"cell": {"a": 7.175, "c": 3.883}, "sites": [["La", "1a", 0, 0, 0], ["Rh", "3j", 0.5329, 0.4671, 0], ["Rh", "3k", 0.2013, 0.7987, 0.5], ["Ge", "1c", "1/3", "2/3", 0], ["Ge", "3k", 0.7999, 0.2001, 0.5]], "relaxed_in": "r²SCAN", "starting_structure": "a calculated one from the Materials Project"}, "ground_state": {"method": "r²SCAN", "program": "dft", "energy_above_hull_meV_per_atom": 0, "magnetic_order": "none"}, "notes_on_the_results": {"notes": ["At Rh1, Rh2, Ge1 and Ge2, a coarser mesh of k-points may change the gradient by up to a quarter, or by 0.04 × 10²¹ V/m² where it is small.", "Where the asymmetry is near 1, Vzz's sign and axis say little."]}, "run_times": {"this_property": ["r²SCAN single point with electric field gradients, 2 runs (11 atoms): 44 s (637 k-points) and 65 s (1,296 k-points) on 4 vCPUs (AMD EPYC)."]}}